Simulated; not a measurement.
{"formula": "FeSe2", "space_group": "Pnnm", "property": "self-trapping of a carrier as a small polaron", "of": {"carrier": "hole"}, "method": {"name": "r²SCAN supercell at one k-point, searched from several distortions in PBEsol, with the carrier's self-interaction avoided by taking its energy from an orbital of the distorted, neutral cell and its forces from a run with a twentieth of it", "program": "VASP 6.6.1, with our DFT code for the permittivities", "known_error": "In 34 cases in oxides and halides, of which only three were free holes, it agreed with measurement on whether a carrier traps itself."}, "values": {"trapping_energy_eV": 0.0}, "structure": {"cell": {"a": 4.783, "b": 5.759, "c": 3.583}, "sites": [["Fe", "2a", 0, 0, 0], ["Se", "4g", 0.2133, 0.3697, 0]], "relaxed_in": "r²SCAN", "starting_structure": "a measured one from the Crystallography Open Database"}, "ground_state": {"method": "r²SCAN", "program": "our DFT code", "energy_above_hull_meV_per_atom": 21, "magnetic_order": "none"}, "notes_on_the_results": {"notes": ["The supercell has 48 atoms, and its images lie 9.6 Å apart. In that cell, at one mean-value k-point, away from Γ, VASP relaxed five starting distortions with PBEsol, in which none bound the hole, and then the likeliest of them with r²SCAN. In r²SCAN, at that k-point, the undistorted cell's highest filled orbital is 70% on Fe and 30% on Se, counting only what lies within spheres about the atoms.", "No self-trapped hole was found. From the likeliest starting structure it spread too far to count as localised in both functionals, even when the forces that it exerts on the atoms were artificially increased. So the trapping energy is given as 0. A large polaron, wider than the cell, isn't ruled out.", "A starting distortion around a single atom was calculated for Fe and Se. The ions of Fe are kept low-spin, and the method hasn't been tested on them.", "The remaining notes are on the crystal's structure and ground state.", "At its size, the gap in r²SCAN is typically 20 to 40% too narrow, by our tests, and can be under half the real one."]}, "run_times": {"this_property": ["Our DFT code, r²SCAN single point (6 atoms, 90 k-points): 5 s on 4 vCPUs (AMD EPYC).", "Our DFT code, r²SCAN DFPT Γ-point phonons, permittivity and Born charges with their ground state (6 atoms, 240 k-points, further k-points of its own for the field's response): 24 s on 16 vCPUs (AMD EPYC)."]}}